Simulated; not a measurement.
{"formula": "CaCu6As2", "space_group": "P4/mmm", "property": "relaxed structure and formation energy", "method": {"name": "r²SCAN", "program": "dft", "known_error": "On compounds other than oxides and halides in our tests, it missed measured formation enthalpies by 0.06 eV per atom and volumes by 1.6% on average. Its competing phases and elements may have used any of our builds. Put on one zero, their energies agreed within 0.13 meV per atom in nine of ten, but about one magnetic run in fifty ended in another state."}, "notes": ["A learned potential took the relaxation's first steps, and DFT finished it. No distortion of lower symmetry was looked for, except any that an order of spins or orbitals brings, so the crystal may be unstable against one.", "The hull is built from a list of measured and predicted phases of these elements, in the same method. Most of those were relaxed by a learned potential and then loosely by DFT, which in a few left the potential's cell as it was.", "In our tests the cohesive energies of 22 transition metals missed by 0.4 eV per atom on average, and a compound carries its elements' errors in proportion.", "The states at the Fermi level are averaged over about 0.1 eV.", "A label such as Cu1 counts that element's sites, in the structure's order.", "The formation energy is relative to fcc Ca, fcc Cu and black As (not its usual form).", "Our list of phases has no other structure of this formula, so none was compared."], "structure": {"cell": {"a": 3.99, "c": 8.587}, "sites": [["Ca", "1a", 0, 0, 0], ["Cu", "1b", 0, 0, 0.5], ["Cu", "1d", 0.5, 0.5, 0.5], ["Cu", "4i", 0, 0.5, 0.3261], ["As", "2h", 0.5, 0.5, 0.1702]], "relaxed_in": "r²SCAN", "before_relaxation": {"source": "a calculated one from the Alexandria database", "space_group": "P4/mmm", "cell": {"a": 3.998, "c": 8.742}, "sites": [["Ca", "1a", 0, 0, 0], ["Cu", "1b", 0, 0, 0.5], ["Cu", "1d", 0.5, 0.5, 0.5], ["Cu", "4i", 0, 0.5, 0.3221], ["As", "2h", 0.5, 0.5, 0.1629]]}}, "values": {"formation_energy_eV_per_atom": -0.283, "energy_above_hull_meV_per_atom": 46, "cohesive_energy_eV_per_atom": 3.75, "band_gap_eV": 0.0, "states_at_fermi_level_per_eV_per_atom": 0.28, "unenhanced_sommerfeld_coefficient_mJ_per_K2_per_mol_of_atoms": 0.67, "density_g_per_cm3": 6.94, "volume_Å3_per_atom": 15.19, "magnetic_order": "none", "dimensions_of_bonding": 3, "is_polar": false, "nearest_neighbours_Å": {"Cu–As": 2.4, "Cu–Cu": 2.49, "Ca–As": 3.18}, "neighbours": {"Ca": "8 As at 3.18 Å [distorted CaAs₈ cube]", "Cu1": "12 Cu (8 at 2.49 and 4 at 2.82 Å) [distorted cuboctahedron]", "Cu2": "12 Cu (8 at 2.49 and 4 at 2.82 Å) and 2 As at 2.83 Å", "Cu3": "2 As at 2.40 Å and 8 Cu (4 at 2.49 and 4 at 2.82 Å)", "As": "5 Cu (4 at 2.40 and 1 at 2.83 Å) and 4 Ca at 3.18 Å"}, "shortest_distances_of_other_pairs_Å": {"Ca–Cu": 3.44, "Ca–Ca": 3.99}, "lowest_mixture_of_other_formulas": [{"formula": "CaCu4As2", "space_group": "P4_2/mnm", "share_of_atoms": 0.778, "formation_energy_eV_per_atom": -0.422, "structure_is_by_analogy": true}, {"formula": "Cu", "share_of_atoms": 0.222}], "energy_above_that_mixture_meV_per_atom": 46}, "notes_on_the_results": {"notes": ["Through its 8 As, Ca shares faces with 4 Ca, and edges with 4 Ca. That count leaves out Cu.", "The relaxed crystal is itself among the listed phases, one built by analogy.", "No lower state came from starting with parallel spins."]}, "run_times": {"relaxation_and_ground_state": ["The learned potential PET-MAD, first guess at the structure, which DFT may not use (9 atoms): 12 s on 4 vCPUs (Intel Xeon).", "r²SCAN single point, 5 runs (9 atoms): from 8 s (256 k-points, light settings) to 18 s (648 k-points) on 4 vCPUs (Intel Xeon), summing to 58 s.", "r²SCAN relaxation (9 atoms, 294 k-points, 5 steps): 22 s on 4 vCPUs (Intel Xeon).", "r²SCAN single point with band energies (9 atoms, 300 k-points, bands at 160 k-points): 8 s on 16 vCPUs (AMD EPYC).", "Together these used 8.3 vCPU-minutes."]}}